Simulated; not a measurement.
{"formula": "Sr2MgPd3Sb4", "space_group": "P-4m2", "property": "optical response and colour of a metal", "method": {"name": "r²SCAN", "program": "dft", "known_error": "In our tests on 21 metals, its reflectance near 633 nm missed the measured one by 4 percentage points in the median, but by 19 to 28 in copper, TiN and AuAl₂, and in an earlier test by 38 in VN."}, "notes": ["The spectrum is that of independent particles, without local fields or spin–orbit coupling. The free electrons' damping isn't calculated, but taken as 0.1 eV. The transitions between bands are smeared by 0.1 eV, and their lifetimes, which would smooth peaks and dips, are left out.", "A reflectance is a flat surface's at normal incidence, and the colour is that of its mirror reflection in daylight. They and ε are means over polarisations. The film is free-standing and has that mean ε, and the sunlight is AM1.5G. The sphere is far smaller than the wavelength, and a value for a range is a mean over photon energy. The dip is the lowest clear local minimum from 390 to 750 nm, and its place is only rough.", "The lowest plasmon is taken as the first energy at which ε₁ rises through zero with an ε₂ under 2, or under 5 if that zero is sharp. The strongest peak of energy loss can lie far higher. Over 8 eV ε₁ often grazes zero, so the plasmon can be many eV wide, and another zero could have counted. Its energy hasn't been tested against measurement."], "values": {"unscreened_plasma_energy_of_free_electrons_eV": 3.53, "least_unscreened_plasma_energy_over_polarisations_eV": 2.41, "polarisation_of_plasmon_and_onset": "across c", "lowest_plasmon_eV": 12.91, "interband_onset_eV": null, "reflectance_percent": {"450 nm": 34, "550 nm": 27, "633 nm": 34, "650 nm": 37}, "permittivity_at_633_nm": {"ε1": 0.25, "ε2": 4.6}, "dip_in_reflectance": {"wavelength_nm": 560, "reflectance_percent": 27}, "interband_ε2": {"0.5 eV": 63, "0.75 eV": 33, "1 eV": 21, "1.25 eV": 16, "1.5 eV": 8.6, "2 eV": 4.3, "3 eV": 9.7, "5 eV": 7.7}, "colour_CIELAB": {"L*": 60, "a*": 6, "b*": -7, "C*": 9}, "sunlight_absorbed_by_an_opaque_piece_percent": 49, "daylight_through_a_10_nm_film_percent": 56, "width_of_hyperbolic_range_eV": 0.0, "absorption_of_a_small_sphere_in_water_um2_per_um3": {"400 to 700 nm": 19, "700 to 1350 nm": 11}, "mean_interband_ε2_from_800_to_2500_nm": 25}, "structure": {"cell": {"a": 4.607, "c": 11.438}, "sites": [["Sr", "2g", 0, 0.5, 0.2554], ["Mg", "1a", 0, 0, 0], ["Pd", "1b", 0.5, 0.5, 0], ["Pd", "2g", 0, 0.5, 0.6245], ["Sb", "1c", 0.5, 0.5, 0.5], ["Sb", "1d", 0, 0, 0.5], ["Sb", "2g", 0, 0.5, 0.858]], "relaxed_in": "r²SCAN", "starting_structure": "a calculated one from the Alexandria database"}, "ground_state": {"method": "r²SCAN", "program": "dft", "energy_above_hull_meV_per_atom": 33, "magnetic_order": "none"}, "notes_on_the_results": {"notes": ["The free electrons' plasma energy is 3.53 eV (4.0 across c and 2.4 along c). The plasmon is given for light polarised across c, where the crystal conducts best. That polarisation's ε₁ first rises through zero at 2.06 eV, but with an ε₂ of 4.6 that is too damped to count as a plasmon. With such a loss a zero counts only if its width is under a fifth of its energy, and this one's width is 0.60 eV. The lowest zero that is sharp, or has little loss, is the plasmon at 12.91 eV.", "Up to 8 eV, the mean ε₂ of the transitions between bands has a local peak of 12 at 3.4 eV. For light polarised across c, the ε₂ of the transitions between bands is already over 1 at 0.3 eV, the lowest energy that is looked at, so no onset is given. A clear window, in which it stays under 1 just above the plasmon, is looked for only where the plasmon lies under 5 eV.", "At 633 nm, by axis, ε is −1.8 + 4.8i across c and 4.3 + 4.0i along c. Depending on the polarisation, it reflects 40% across c and 21% along c, a contrast of 20 points by the unrounded values.", "Between 0.5 and 5 eV, a small sphere of it in water absorbs with its most prominent peak at 1.87 eV, where its cross-section for each volume is 30 μm² per μm³ and ε is −3.1 + 5.3i for the polarisation that absorbs most. By 5 eV that cross-section has risen further, to 62. The sphere's plasmon needs ε₁ near −3.5 and a small ε₂.", "From 3.77 eV to 4.59 eV, ε₁ is negative for one polarisation and positive for another, and that is the widest of several such stretches. But to count as hyperbolic it has to be larger in size than ε₂ in both, and no such range is 0.05 eV wide. Within that stretch it comes nearest at 4.32 eV, where ε is −0.45 + 8.3i across c and 0.93 + 8.6i along c."]}, "run_times": {"this_property": ["r²SCAN single point with independent-particle optics (10 atoms, 256 k-points, 128-point k-mesh for the optics, 166 bands, k·p interpolation between the k-points): 2.3 min on 4 vCPUs (AMD EPYC)."]}}